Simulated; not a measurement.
{"formula": "Sr2LaRh4Sn3", "space_group": "P-4m2", "property": "relaxed structure and formation energy", "method": {"name": "r²SCAN", "program": "dft", "known_error": "On alloys and other crystals with few anions or none in our tests, it missed measured formation enthalpies by 0.05 eV per atom and volumes by 1.5% on average. Its competing phases and elements may have used any of our builds. Put on one zero, their energies agreed within 0.13 meV per atom in nine of ten, but about one magnetic run in fifty ended in another state."}, "notes": ["A learned potential took the relaxation's first steps, and DFT finished it. No distortion of lower symmetry was looked for, except any that an order of spins or orbitals brings, so the crystal may be unstable against one.", "The values with spin–orbit coupling rest on a further run, with no atom moved. All the others leave it out.", "The hull is built from a list of measured and predicted phases of these elements, in the same method. Most of those were relaxed by a learned potential and then loosely by DFT, which in a few left the potential's cell as it was.", "In our tests the cohesive energies of 22 transition metals missed by 0.4 eV per atom on average, and a compound carries its elements' errors in proportion.", "The states at the Fermi level are averaged over about 0.1 eV.", "A label such as Rh1 counts that element's sites, in the structure's order.", "Our list of phases has no other structure of this formula, so none was compared.", "r²SCAN puts grey tin, the reference for Sn, about 0.1 eV per atom too far below white tin, the metal (against the real difference in Mehl et al., arXiv:2010.07168). So a metal's formation energy can be about 0.1 eV too high for each Sn atom, as our fit to measured intermetallics also finds, with a wide scatter. That changes its energy above the hull only where elemental Sn is a competing phase."], "values": {"formation_energy_eV_per_atom": -0.706, "energy_above_hull_meV_per_atom": 36, "cohesive_energy_eV_per_atom": 4.61, "band_gap_eV": 0.0, "states_at_fermi_level_per_eV_per_atom": 0.48, "unenhanced_sommerfeld_coefficient_mJ_per_K2_per_mol_of_atoms": 1.13, "density_g_per_cm3": 7.63, "volume_Å3_per_atom": 23.55, "magnetic_order": "none", "formation_energy_with_spin_orbit_eV_per_atom": -0.704, "band_gap_with_spin_orbit_eV": 0.0, "states_at_fermi_level_with_spin_orbit_per_eV_per_atom": 0.48, "dimensions_of_bonding": 3, "is_polar": false, "nearest_neighbours_Å": {"Rh–Sn": 2.66, "La–Rh": 2.79, "Sr–Rh": 3.43}, "neighbours": {"Sr": "8 Rh (4 at 3.43 and 4 at 3.56 Å), 7 Sn (4 at 3.45, 2 at 3.83 and 1 at 3.90 Å) and 2 La at 3.83 Å", "La": "4 Rh at 2.79 Å, 4 Sn at 3.24 Å and 4 Sr at 3.83 Å [distorted cuboctahedron]", "Rh1 and Rh2": "4 Sn at 2.66 Å, 4 Rh at 3.24 Å and 4 Sr at 3.43 Å", "Rh3": "3 Sn (1 at 2.68 and 2 at 2.79 Å), 2 La at 2.79 Å and 4 Sr at 3.56 Å", "Sn1": "4 Rh at 2.79 Å, 4 La at 3.24 Å and 4 Sr at 3.83 Å [distorted cuboctahedron]", "Sn2": "5 Rh (4 at 2.66 and 1 at 2.68 Å) and 4 Sr at 3.45 Å [1 more Sr at 3.90 Å]"}, "lowest_mixture_of_other_formulas": [{"formula": "Sr3Rh4Sn4", "space_group": "I-43m", "share_of_atoms": 0.677, "formation_energy_eV_per_atom": -0.705, "structure_is_by_analogy": true}, {"formula": "LaRh2", "space_group": "Fd-3m", "share_of_atoms": 0.162, "formation_energy_eV_per_atom": -0.731, "structure_is_from": "the Materials Project"}, {"formula": "LaRhSn", "space_group": "P-62m", "share_of_atoms": 0.139, "formation_energy_eV_per_atom": -0.937, "structure_is_from": "the Materials Project"}, {"formula": "Sr2Sn", "space_group": "Pnma", "share_of_atoms": 0.023, "formation_energy_eV_per_atom": -0.753, "structure_is_from": "the Materials Project"}], "energy_above_that_mixture_meV_per_atom": 36}, "structure": {"cell": {"a": 4.577, "c": 11.239}, "sites": [["Sr", "2g", 0, 0.5, 0.2733], ["La", "1a", 0, 0, 0], ["Rh", "1c", 0.5, 0.5, 0.5], ["Rh", "1d", 0, 0, 0.5], ["Rh", "2g", 0, 0.5, 0.8583], ["Sn", "1b", 0.5, 0.5, 0], ["Sn", "2g", 0, 0.5, 0.6199]], "relaxed_in": "r²SCAN", "before_relaxation": {"source": "a calculated one from the Alexandria database", "space_group": "P-4m2", "cell": {"a": 4.595, "c": 11.367}, "sites": [["Sr", "2g", 0, 0.5, 0.2734], ["La", "1a", 0, 0, 0], ["Rh", "1c", 0.5, 0.5, 0.5], ["Rh", "1d", 0, 0, 0.5], ["Rh", "2g", 0, 0.5, 0.8572], ["Sn", "1b", 0.5, 0.5, 0], ["Sn", "2g", 0, 0.5, 0.6206]]}}, "notes_on_the_results": {"notes": ["The formation energy is relative to fcc Sr (ferromagnetic in r²SCAN, unlike the real metal; the moments lower that metal by about 8 meV per Sr atom), double hcp La, fcc Rh and grey Sn.", "No lower state came from starting with parallel spins. The first, coarse run had moments, which died in the relaxation."]}, "run_times": {"relaxation_and_ground_state": ["The learned potential PET-MAD, first guess at the structure, which DFT may not use (10 atoms): 10 s on 4 vCPUs (Intel Xeon).", "r²SCAN single point, 5 runs (10 atoms): from 15 s (128 k-points, light settings) to 33 s (384 k-points) on 4 vCPUs (AMD EPYC), summing to 1.9 min.", "r²SCAN relaxation, 2 runs (10 atoms, 192 k-points, spin-polarised, 6 steps): 29 s each on 16 vCPUs (AMD EPYC).", "r²SCAN single point with band energies (10 atoms, 196 k-points, bands at 93 k-points): 15 s on 16 vCPUs (AMD EPYC).", "r²SCAN single point with density of states (10 atoms, 147 k-points, 1,176-point k-mesh for the density of states): 17 s on 16 vCPUs (AMD EPYC).", "r²SCAN+SOC single point with density of states (10 atoms, 147 k-points, 1,176-point k-mesh for the density of states): 50 s on 16 vCPUs (AMD EPYC).", "Together these used 46 vCPU-minutes."]}}